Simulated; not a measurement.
{"title": "On SnF₄(001), BCl₃ hands one Cl to one Sn atom, and leaves with one of the surface's halogen atoms", "sort": "barrier of a ligand exchange", "process": "A model of a step in thermal atomic layer etching. Materials and reagents are varied systematically, so this pair needn't be a known or workable etch.", "equation": "F* + BCl₃ → Cl* + BFCl₂", "notation": "A star marks what is bound to the surface. Each gas is the one written molecule, though some would condense or form dimers, as those of Al and Ga do strongly.", "surface": "SnF₄(001). The reacting atom is one of the top Sn atoms, chosen for its low coordination. It starts with 6 F as neighbours, of which 2 F are terminal. Only paths that hand the ligand to that atom were searched.", "series": [{"series": "On fluorides and fluorinated surfaces, BCl₃ hands one Cl to a metal atom, and leaves with one of the surface's halogen atoms", "what_changes": "the surface", "here": "SnF₄(001)"}, {"series": "On SnF₄(001), a reagent hands one Cl to one Sn atom, and leaves with one of the surface's halogen atoms", "what_changes": "the reagent", "here": "BCl₃"}, {"series": "On SnF₄(001), MCl₃ hands one Cl to one Sn atom, and leaves with one of the surface's halogen atoms", "what_changes": "the central atom M", "here": "B"}, {"series": "On SnF₄(001), a compound of B hands one Cl to one Sn atom, and leaves with one of the surface's halogen atoms", "what_changes": "the ligands that stay", "here": "BCl₃"}, {"series": "On SnF₄(001), BCl₃ hands one Cl after another to one Sn atom", "what_changes": "the number that the atom has already", "here": 0}, {"series": "On SnF₄(001), BL₃ hands one L to one Sn atom, and leaves with one of the surface's halogen atoms", "what_changes": "the ligand L", "here": "Cl"}], "method": {"slab": "The slab was cut from the crystal, at r²SCAN+rVV10's lattice, as a stoichiometric and nonpolar one whose ending the learned potential PET-MAD chose. Both its sides were relaxed in r²SCAN+rVV10 before its lowest atoms were held. For this record DFT relaxed all but the 40 held atoms of the slab's 150 (Sn₃₀F₁₂₀), in a periodic cell of 12.84 by 12.84 Å at 90° (1.65 nm²) that is 27.5 Å high.", "dft": "Plane-wave PAW DFT in our DFT code, with a cutoff of 570 eV (around which the plane waves fade out), the Γ point alone, Gaussian smearing of 0.02 eV and a dipole correction. Each gas is one molecule in a box, at the same cutoff. Structures were converged on r²SCAN+rVV10's own forces, to 0.03 eV/Å unless a doubt says otherwise, by our optimiser, in which a learned potential only chooses the next point. Each energy is then a single point with a search for lower electronic states, magnetic ones included. The values in HSE06-D3(BJ), rev-vdW-DF2, RPBE and ωB97M-V are such single points on r²SCAN+rVV10's structures, and not those methods' own minima or saddles. RPBE has no dispersion term, so can put a state that dispersion binds, as it does a large adsorbed molecule, far too high. VASP 6.6.1 repeated r²SCAN+rVV10's single points, with its own PAW datasets and a cutoff of 600 eV.", "search": "Paths were searched with the potential PET-MAD (PET-MAD-S 1.6, learned from r²SCAN without spin), with D3(BJ) added. From 45 choices of reacting atoms it relaxed 224 poses with the bonds half made, tried to climb from 32 of them to saddles, and drove the bonds from 20 other starts, and found 23 paths, repeats included. The choices were of these sorts: B goes to a terminal F of the same Sn atom; B goes to a terminal F that isn't bonded to that Sn atom; B goes to a bridging F of the same Sn atom. 3 of the lowest paths were then tried in DFT. The record gives one that runs downhill from the gas if there is one, and otherwise the lowest, preferring those without side reactions. Each saddle has a negative curvature in DFT, and was followed down on both sides. A lower path, or another reaction altogether, may exist. Any barrier between the gas and the path's start wasn't searched for in DFT. Where a path's products lie above its saddle, it was ranked mostly by their energy in the potential. The potential also searched for deeper bound states, from about 30 starts in which the ligand had already passed. In r²SCAN+rVV10, none had a rise to the products over 0.1 eV above the path's largest.", "zero_point_terms": "They are harmonic, from the vibrations of 11 atoms at and around the reacting bonds, with all the others held.", "warnings": "The optimiser's points go through the program's interface for dynamics, which can warn of a trajectory's energy whenever the search jumps to an unrelated structure. A real change of electronic state at a given structure shows against its single point, and is then listed as a doubt."}, "known_errors": ["This sort missed our check against the temperatures at which chlorosilanes begin to exchange Cl for F on fluoride powders, which tests only an order. Over 14 cases, the path's highest point over the free reagent in r²SCAN+rVV10 put 16 of 22 like pairs (73%) in the measured order, where the mark was 75% and chance gives 50%. No other reagent or sort of surface was tested. Si(CH₃)₄, which doesn't react, lay above SiCl₄ on 5 of the 5 fluorides that have both values, where the mark was 5 of 6. No single step's measured barrier was found.", "A search with twice the effort and another seed led DFT to a highest saddle or a product over 0.1 eV lower in 8 of 28 repeated cases (by up to 1.19 eV), and to another sort of outcome in 3. On bare oxides alone, it found a lower one in 4 of 7. A finer k-mesh changed 14 cases' energies by 0.003 eV on average (0.4% of their mean size), and by at most 0.01.", "Molecules and crystals passed our check of the changes between like cases, against measured or tabulated enthalpies, which include the vibrations that these energies lack. r²SCAN+rVV10's mean errors, with their shares of the enthalpies' mean size, were 0.17 eV (5%) for 19 sublimations of halides, 0.10 eV (9%) for 13 gaseous dimers and adducts, 0.31 eV (33%) for 9 gas reactions that each exchange two to four F for Cl (half of it from InF₃ alone) and 0.33 eV (35%) for 4 reactions that form gaseous acetylacetonates. In the first two groups its values mostly lie above the enthalpies. On r²SCAN+rVV10's structures the four shares were 4, 8, 50 and 52% in HSE06-D3(BJ); 11, 10, 39 and 46% in rev-vdW-DF2; 43, 42, 41 and 53% in RPBE; 4, 5, 35 and 24% in ωB97M-V.", "Energies are electronic ones, extrapolated to no smearing, with no zero-point, thermal or entropy terms and no spin–orbit coupling. They hold for this slab and coverage, and the slab's size wasn't varied for this case."], "reacting_bonds": {"site_and_mechanism": "B goes to a terminal F of the same Sn atom", "bonds_to_form": ["Cl154–Sn13", "B151–F79"], "bonds_to_break": ["B151–Cl154"], "bonds_free_to_break_or_stay": ["F79–Sn13"]}, "outcome": "One saddle was found on the path.", "values": [{"quantity": "barrier", "definition": "The energy of the saddle less that of the path's start.", "eV": {"r²SCAN+rVV10": 0.48, "HSE06-D3(BJ)": 0.59, "rev-vdW-DF2": 0.54, "RPBE": 0.94, "ωB97M-V": 0.48, "r²SCAN+rVV10 in VASP": 0.51}, "agreement": "The slab's 4 methods with dispersion span 0.11 eV, or 23% of r²SCAN+rVV10's value.", "zero_point_term_to_add_eV": {"r²SCAN+rVV10": 0.0}}, {"quantity": "saddle's energy from the gas", "definition": "The energy of the saddle less that of the reactants apart. It's negative where the saddle lies below the gas's level.", "eV": {"r²SCAN+rVV10": 0.17, "HSE06-D3(BJ)": 0.32, "rev-vdW-DF2": 0.33, "RPBE": 1.26, "ωB97M-V": 0.18, "r²SCAN+rVV10 in VASP": 0.19}, "agreement": "The slab's 4 methods with dispersion agree on the sign, and span 0.16 eV, or 94% of r²SCAN+rVV10's value. RPBE, without dispersion, has the same sign as r²SCAN+rVV10.", "zero_point_term_to_add_eV": {"r²SCAN+rVV10": 0.02}}, {"quantity": "reverse barrier", "definition": "The energy of the saddle less that of the path's end.", "eV": {"r²SCAN+rVV10": 1.42, "HSE06-D3(BJ)": 1.56, "rev-vdW-DF2": 1.44, "RPBE": 1.75, "ωB97M-V": 1.48, "r²SCAN+rVV10 in VASP": 1.43}, "agreement": "The slab's 4 methods with dispersion span 0.14 eV, or 10% of r²SCAN+rVV10's value.", "zero_point_term_to_add_eV": {"r²SCAN+rVV10": -0.02}}, {"quantity": "largest rise", "definition": "Each method's own largest rise from one state to a later one, between the reactants and the products, among the states that it calculated. In r²SCAN+rVV10 it's from the path's start to the saddle.", "eV": {"r²SCAN+rVV10": 0.48, "HSE06-D3(BJ)": 0.59, "rev-vdW-DF2": 0.54, "RPBE": 1.26, "ωB97M-V": 0.48, "r²SCAN+rVV10 in VASP": 0.51}, "agreement": "The slab's 4 methods with dispersion span 0.11 eV, or 23% of r²SCAN+rVV10's value.", "zero_point_term_to_add_eV": {"r²SCAN+rVV10": 0.0}}, {"quantity": "adsorption energy", "definition": "The energy of the path's start less that of the reactants apart. It's negative where the gas binds, before it reacts. Only places near the reacting sites were searched.", "eV": {"r²SCAN+rVV10": -0.31, "HSE06-D3(BJ)": -0.27, "rev-vdW-DF2": -0.21, "RPBE": 0.31, "ωB97M-V": -0.3, "r²SCAN+rVV10 in VASP": -0.31}, "agreement": "The slab's 4 methods with dispersion agree on the sign, and span 0.10 eV, or 32% of r²SCAN+rVV10's value. RPBE, without dispersion, has the opposite sign to r²SCAN+rVV10.", "zero_point_term_to_add_eV": {"r²SCAN+rVV10": 0.02}}, {"quantity": "reaction energy", "definition": "The energy of the products apart less that of the reactants apart. It's negative where the step releases energy. The surface after was relaxed from this path's end, and may not be in its lowest form.", "eV": {"r²SCAN+rVV10": -0.9, "HSE06-D3(BJ)": -0.97, "rev-vdW-DF2": -0.88, "RPBE": -0.75, "ωB97M-V": -0.98, "r²SCAN+rVV10 in VASP": -0.89}, "agreement": "The slab's 4 methods with dispersion agree on the sign, and span 0.10 eV, or 11% of r²SCAN+rVV10's value. RPBE, without dispersion, has the same sign as r²SCAN+rVV10.", "zero_point_term_to_add_eV": {"r²SCAN+rVV10": 0.02}}, {"quantity": "reaction energy before anything leaves", "definition": "The energy of the path's end less that of the reactants apart.", "eV": {"r²SCAN+rVV10": -1.25, "HSE06-D3(BJ)": -1.24, "rev-vdW-DF2": -1.11, "RPBE": -0.49, "ωB97M-V": -1.3, "r²SCAN+rVV10 in VASP": -1.24}, "agreement": "The slab's 4 methods with dispersion agree on the sign, and span 0.19 eV, or 15% of r²SCAN+rVV10's value. RPBE, without dispersion, has the same sign as r²SCAN+rVV10.", "zero_point_term_to_add_eV": {"r²SCAN+rVV10": 0.04}}, {"quantity": "desorption energy of what leaves", "definition": "The energy of the products apart less that of the path's end. It includes the surface's relaxation afterwards, and no barrier to it was searched for.", "eV": {"r²SCAN+rVV10": 0.35, "HSE06-D3(BJ)": 0.27, "rev-vdW-DF2": 0.23, "RPBE": -0.26, "ωB97M-V": 0.32, "r²SCAN+rVV10 in VASP": 0.35}, "agreement": "The slab's 4 methods with dispersion agree on the sign, and span 0.12 eV, or 34% of r²SCAN+rVV10's value. RPBE, without dispersion, has the opposite sign to r²SCAN+rVV10.", "zero_point_term_to_add_eV": {"r²SCAN+rVV10": -0.02}}], "rate_constants": {"about": "log₁₀ of rates in s⁻¹ over one saddle at one site, by harmonic transition-state theory. Each takes its method's energies, and r²SCAN+rVV10's quantum vibrations of the atoms that the zero-point terms cover, with those under 50 cm⁻¹ raised to that. The spread is that of the methods with dispersion. It isn't the whole error, since tunnelling, other paths, anharmonic motion and the other atoms' entropy are left out. None is given where a barrier is too low for the theory, or from a molecule that the method binds by under 3kT. They haven't been checked against measurements, and aren't rates of growth or etching.", "tables": [{"of": "From the gas over the saddle. It's for a free site and an ideal gas at 1 Torr, and holds while adsorbed molecules mostly desorb again. None is given where they would mostly fill the site.", "rates": [{"celsius": 150, "log10_per_second": {"r²SCAN+rVV10": -2.3, "HSE06-D3(BJ)": -4.1, "rev-vdW-DF2": -4.2, "RPBE": -15.1, "ωB97M-V": -2.4}, "spread_in_decades": 1.9}, {"celsius": 250, "log10_per_second": {"r²SCAN+rVV10": -1.7, "HSE06-D3(BJ)": -3.2, "rev-vdW-DF2": -3.3, "RPBE": -12.1, "ωB97M-V": -1.8}, "spread_in_decades": 1.6}, {"celsius": 350, "log10_per_second": {"r²SCAN+rVV10": -1.3, "HSE06-D3(BJ)": -2.5, "rev-vdW-DF2": -2.6, "RPBE": -10.1, "ωB97M-V": -1.4}, "spread_in_decades": 1.3}]}, {"of": "From the path's start over the saddle. The molecule can desorb instead, so this doesn't rank gases by how readily they react.", "rates": [{"celsius": 150, "log10_per_second": {"r²SCAN+rVV10": 5.6, "HSE06-D3(BJ)": 4.3, "rev-vdW-DF2": 4.9, "RPBE": null, "ωB97M-V": 5.6}, "spread_in_decades": 1.3}, {"celsius": 250, "log10_per_second": {"r²SCAN+rVV10": 6.7, "HSE06-D3(BJ)": 5.6, "rev-vdW-DF2": 6.1, "RPBE": null, "ωB97M-V": 6.7}, "spread_in_decades": 1.1}, {"celsius": 350, "log10_per_second": {"r²SCAN+rVV10": 7.4, "HSE06-D3(BJ)": 6.5, "rev-vdW-DF2": 7.0, "RPBE": null, "ωB97M-V": 7.4}, "spread_in_decades": 0.9}]}, {"of": "Backwards from the path's end over the saddle. The molecule can desorb instead, so this doesn't rank gases by how readily they react.", "rates": [{"celsius": 150, "log10_per_second": {"r²SCAN+rVV10": -5.5, "HSE06-D3(BJ)": -7.2, "rev-vdW-DF2": -5.8, "RPBE": null, "ωB97M-V": -6.2}, "spread_in_decades": 1.7}, {"celsius": 250, "log10_per_second": {"r²SCAN+rVV10": -2.3, "HSE06-D3(BJ)": -3.7, "rev-vdW-DF2": -2.5, "RPBE": null, "ωB97M-V": -2.9}, "spread_in_decades": 1.4}, {"celsius": 350, "log10_per_second": {"r²SCAN+rVV10": -0.2, "HSE06-D3(BJ)": -1.3, "rev-vdW-DF2": -0.4, "RPBE": null, "ωB97M-V": -0.7}, "spread_in_decades": 1.1}]}]}, "states": {"about": "All of these are r²SCAN+rVV10's, unless a key names another method. An atom's number is its place in the cell, and a bonded neighbour is any atom within about 1.3 times the sum of the covalent radii, which at a saddle can be a mere contact. Energies count from the surface before the step, with any arriving gas far away. An imaginary wavenumber is from DFT's curvature along a direction that the optimiser's model gave, so its size is a lower limit. Stiff vibrations are the harmonic ones above 1300 cm⁻¹, of the atoms around the reacting bonds alone. A slab's gap and edges are those of the whole thin slab at its k-points, surface states and underside included, so they aren't the material's own. Where a molecule has no bound empty level, its LUMO is a state of its box. The dipole is the whole cell's, and is positive where its positive end is on top.", "in_order": [{"state": "the surface before the step", "is": "a minimum", "lengths_Å": {"F79–Sn13": 1.87}, "bonded_neighbours_Å": {"Sn13": "F79 1.87, F80 1.89, F117 2.03, F78 2.03, F83 2.03, F92 2.03", "F79": "Sn13 1.87"}, "bader_charges_e": {"Sn13": 2.87, "F79": -0.66}, "gap_eV": {"r²SCAN+rVV10": 4.47, "HSE06-D3(BJ)": 5.94}, "band_edges_from_the_vacuum_eV": {"r²SCAN+rVV10": {"highest_filled": -11.32, "lowest_empty": -6.85}, "HSE06-D3(BJ)": {"highest_filled": -12.55, "lowest_empty": -6.61}}, "dipole_e_Å": 0.0}, {"state": "the arriving gas", "is": "a molecule of BCl₃", "lengths_Å": {"B151–Cl154": 1.74}, "bonded_neighbours_Å": {"B151": "Cl152 1.74, Cl153 1.74, Cl154 1.74", "Cl154": "B151 1.74"}, "bader_charges_e": {"B151": 2.12, "Cl154": -0.71}, "homo_lumo_gap_eV": {"r²SCAN+rVV10": 5.6, "HSE06-D3(BJ)": 6.52}}, {"state": "the path's start", "is": "a minimum", "energy_eV": -0.31, "lengths_Å": {"Cl154–Sn13": 4.23, "B151–F79": 2.65, "B151–Cl154": 1.75, "F79–Sn13": 1.88}, "bonded_neighbours_Å": {"Sn13": "F79 1.88, F80 1.89, F78 2.03, F92 2.03, F83 2.03, F117 2.04", "F79": "Sn13 1.88", "B151": "Cl153 1.73, Cl154 1.75, Cl152 1.75", "Cl154": "B151 1.75"}, "bader_charges_e": {"Sn13": 2.87, "F79": -0.68, "B151": 2.13, "Cl154": -0.7, "sum over the atoms from the gas": 0.03}, "gap_eV": {"r²SCAN+rVV10": 1.44, "HSE06-D3(BJ)": 2.36}, "dipole_e_Å": 0.08}, {"state": "the saddle", "is": "a saddle", "energy_eV": 0.17, "lengths_Å": {"Cl154–Sn13": 2.95, "B151–F79": 1.67, "B151–Cl154": 1.87, "F79–Sn13": 2.0}, "angles_deg": {"B151–Cl154–Sn13": 76, "F79–Sn13–Cl154": 60, "Cl154–B151–F79": 95, "Sn13–F79–B151": 115}, "imaginary_wavenumber_per_cm": 106, "bonded_neighbours_Å": {"Sn13": "F80 1.90, F79 2.00, F117 2.02, F78 2.02, F83 2.04, F92 2.04, Cl154 2.95", "F79": "B151 1.67, Sn13 2.00", "B151": "F79 1.67, Cl153 1.75, Cl152 1.78, Cl154 1.87", "Cl154": "B151 1.87, Sn13 2.95"}, "bader_charges_e": {"Sn13": 2.84, "F79": -0.75, "B151": 2.15, "Cl154": -0.65}, "gap_eV": {"r²SCAN+rVV10": 1.65, "HSE06-D3(BJ)": 2.55}, "dipole_e_Å": 0.09}, {"state": "the path's end", "is": "a minimum", "energy_eV": -1.25, "lengths_Å": {"Cl154–Sn13": 2.27, "B151–F79": 1.33, "B151–Cl154": 3.66, "F79–Sn13": 3.76}, "bonded_neighbours_Å": {"Sn13": "F80 1.89, F83 2.05, F92 2.05, F78 2.05, F117 2.05, Cl154 2.27", "F79": "B151 1.33", "B151": "F79 1.33, Cl153 1.73, Cl152 1.74", "Cl154": "Sn13 2.27"}, "bader_charges_e": {"Sn13": 2.7, "F79": -0.85, "B151": 2.27, "Cl154": -0.46}, "gap_eV": {"r²SCAN+rVV10": 1.92, "HSE06-D3(BJ)": 2.88}, "dipole_e_Å": 0.3}, {"state": "the surface after the step", "is": "a minimum", "lengths_Å": {"Cl154–Sn13": 2.27}, "bonded_neighbours_Å": {"Sn13": "F80 1.89, F117 2.05, F78 2.05, F83 2.05, F92 2.05, Cl154 2.27", "Cl154": "Sn13 2.27"}, "bader_charges_e": {"Sn13": 2.7, "Cl154": -0.46}, "gap_eV": {"r²SCAN+rVV10": 3.22, "HSE06-D3(BJ)": 4.21}, "band_edges_from_the_vacuum_eV": {"r²SCAN+rVV10": {"highest_filled": -9.85, "lowest_empty": -6.63}, "HSE06-D3(BJ)": {"highest_filled": -10.59, "lowest_empty": -6.38}}, "dipole_e_Å": 0.2}, {"state": "the leaving gas", "is": "a molecule of BCl₂F", "lengths_Å": {"B151–F79": 1.31}, "stiff_vibrations_per_cm": [1323], "bonded_neighbours_Å": {"F79": "B151 1.31", "B151": "F79 1.31, Cl152 1.74, Cl153 1.74"}, "bader_charges_e": {"F79": -0.84, "B151": 2.27}, "homo_lumo_gap_eV": {"r²SCAN+rVV10": 6.59, "HSE06-D3(BJ)": 7.53}}]}, "structures": {"about": "Positions in Å of the reacting groups and the atoms that hold them, with the vacuum along +z. The minima and saddles are r²SCAN+rVV10's. The slab is periodic in its plane, so two bonded atoms may be printed a cell apart.", "the path's start": "Sn13 6.42 0.00 15.54; F78 7.04 1.93 15.57; F79 6.65 -0.08 17.40; F80 6.35 0.02 13.65; F83 8.35 -0.65 15.43; F92 5.76 -1.92 15.57; F117 4.50 0.64 15.72; B151 5.07 0.43 19.47; Cl152 3.98 -0.80 18.88; Cl153 6.24 0.03 20.68; Cl154 4.94 2.08 18.90", "the saddle": "Sn13 6.39 0.03 15.66; F78 7.22 1.87 15.57; F79 6.74 -0.62 17.52; F80 6.40 0.04 13.76; F83 8.33 -0.61 15.54; F92 5.76 -1.90 15.52; F117 4.44 0.50 15.53; B151 5.69 -0.05 18.68; Cl152 4.22 -1.04 18.46; Cl153 6.57 -0.16 20.19; Cl154 5.55 1.67 17.97", "the path's end": "Sn13 6.42 0.01 15.64; F78 7.08 1.94 15.48; F79 7.82 -2.72 17.81; F80 6.43 -0.05 13.75; F83 8.35 -0.65 15.60; F92 5.77 -1.93 15.63; F117 4.47 0.64 15.50; B151 7.93 -2.89 19.12; Cl152 6.48 -2.82 20.09; Cl153 9.49 -3.14 19.83; Cl154 6.36 0.18 17.90"}, "run_times": ["search for a molecule's low forms with the learned potential OrbMol-v2, 2 runs (4 atoms): 10 to 11 s each on 8 vCPUs (AMD EPYC).", "search for the step's paths with the learned potential PET-MAD and D3(BJ) (154 atoms): 6,524 s on 16 vCPUs (AMD EPYC).", "r²SCAN+rVV10 relaxation in our DFT code, with the learned potential PET-MAD choosing the steps, 6 runs (150 to 154 atoms): 49 to 206 s each on 16 vCPUs (AMD EPYC, Intel Xeon).", "r²SCAN+rVV10 single point in our DFT code, with a search for lower electronic states, 9 runs (150 to 154 atoms): 76 to 770 s each on 16 vCPUs (AMD EPYC, Intel Xeon).", "r²SCAN+rVV10 relaxation of a molecule in our DFT code, with the learned potential PET-MAD choosing the steps, 3 runs (4 atoms): 17 to 31 s each on 8 vCPUs (AMD EPYC, Intel Xeon).", "r²SCAN+rVV10 single point of a molecule in our DFT code, with a search for lower electronic states, 5 runs (4 atoms): 17 to 38 s each on 8 vCPUs (AMD EPYC, Intel Xeon).", "r²SCAN+rVV10 search for saddles and their ends in our DFT code, with the learned potential PET-MAD choosing the steps (154 atoms): 1,303 s on 16 vCPUs (AMD EPYC).", "rev-vdW-DF2 single point of a molecule in our DFT code, with a search for lower electronic states, 4 runs (4 atoms): 12 to 36 s each on 8 vCPUs (AMD EPYC).", "RPBE single point of a molecule in our DFT code, with a search for lower electronic states, 4 runs (4 atoms): 7 to 18 s each on 8 vCPUs (AMD EPYC).", "HSE06-D3(BJ) single point of a molecule in our DFT code, with a search for lower electronic states, 4 runs (4 atoms): 13 to 36 s each on 8 vCPUs (AMD EPYC).", "ωB97M-V single point of a molecule in our DFT code, with a search for lower electronic states, 4 runs (4 atoms): 33 to 93 s each on 8 vCPUs (AMD EPYC).", "rev-vdW-DF2 single point in our DFT code, with a search for lower electronic states, 3 runs (150 atoms): 56 to 58 s each on 16 vCPUs (AMD EPYC).", "RPBE single point in our DFT code, with a search for lower electronic states, 3 runs (150 atoms): 42 to 50 s each on 16 vCPUs (AMD EPYC).", "HSE06-D3(BJ) single point in our DFT code, with a search for lower electronic states, 3 runs (150 atoms): 15 to 19 s each on one H200.", "ωB97M-V single point in our DFT code, with a search for lower electronic states, 3 runs (150 atoms): 39 to 104 s each on one H200.", "rev-vdW-DF2 single points on 4 structures in our DFT code, with a search for lower electronic states (154 atoms): 665 s on 16 vCPUs (AMD EPYC 9755).", "RPBE single points on 4 structures in our DFT code, with a search for lower electronic states (154 atoms): 404 s on 16 vCPUs (Intel Xeon).", "HSE06-D3(BJ) single points on 4 structures in our DFT code, with a search for lower electronic states (154 atoms): 2,157 s on 16 vCPUs (AMD EPYC).", "ωB97M-V single points on 4 structures in our DFT code, with a search for lower electronic states (154 atoms): 6,713 s on 16 vCPUs (AMD EPYC).", "r²SCAN+rVV10 force constants by finite differences in our DFT code, 5 runs (150 to 154 atoms): 397 to 1,185 s each on 16 vCPUs (AMD EPYC, Intel Xeon).", "r²SCAN+rVV10 force constants by finite differences in our DFT code, 2 runs (4 atoms): 57 to 60 s each on 8 vCPUs (AMD EPYC).", "search for bound states with the learned potential PET-MAD and D3(BJ) (154 atoms): 563 s on 16 vCPUs (AMD EPYC).", "search for low forms with the learned potential PET-MAD and D3(BJ) (150 atoms): 2,541 s on 16 vCPUs (AMD EPYC).", "r²SCAN+rVV10 relaxation of a molecule in our DFT code, with the learned potential OrbMol-v2 choosing the steps, 2 runs (4 atoms): 14 to 22 s each on 16 vCPUs (AMD EPYC)."]}